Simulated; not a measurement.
{"formula": "Hf3Co2NiGa3", "space_group": "P-62m", "property": "magnetic ground state among collinear orders", "method": {"name": "r²SCAN", "program": "dft", "known_error": "On metals of V to Ni other than oxides and halides in our tests, it told rightly whether a magnet has a net moment or is an antiferromagnet in 82 of 96, made strong magnets' net moments 14% too large on average, and gave moments to 13 of 22 that have no magnetic order. Its competing phases and elements may have used any of our builds. Put on one zero, their energies agreed within 0.13 meV per atom in nine of ten, but about one magnetic run in fifty ended in another state."}, "notes": ["The moments are spins alone, and a site's is that within a sphere whose radius is about 0.4 of its atom's shortest bond.", "The values with spin–orbit coupling rest on a further run, with no atom moved and the spins started along c. All the others leave it out.", "Plain r²SCAN's moments in the antiferromagnetic metals that we tested were about right where the measured ones are large, but 1 to 2 μB too high where those are about 2 μB or less. Plain r²SCAN also gives moments, small or large, to many metals that have no magnetic order."], "caution": "Some of these results are doubtful; see the notes after them.", "structure": {"cell": {"a": 6.939, "c": 3.248}, "sites": [["Hf", "3f", 0.4014, 0, 0], ["Co", "2d", "1/3", "2/3", 0.5], ["Ni", "1a", 0, 0, 0], ["Ga", "3g", 0.736, 0, 0.5]], "relaxed_in": "r²SCAN", "starting_structure": "a calculated one from the Open Quantum Materials Database"}, "values": {"magnetic_order": "antiferromagnetic", "kind_of_order_is_decided_in_this_method": true, "net_moment_μB_per_formula_unit": 0.0, "site_moments_μB": {"Co": [0.89, -0.89]}, "with_spin_orbit": {"sizes_of_spin_moments_μB": {"Co": 0.88}}, "without_it_on_the_same_k_points": {"sizes_of_spin_moments_μB": {"Co": 0.89}}, "list_of_orders": [{"order": "the ground state's order (spins opposed in none of the Co–Co pairs at 3.25 Å and all at 4.01 Å)", "energy_meV_per_magnetic_atom": -21}, {"order": "spins opposed in none of the Co–Co pairs at 3.25 Å and 2/3 at 4.01 Å", "energy_meV_per_magnetic_atom": -14.6}, {"order": "spins opposed in none of the Co–Co pairs at 3.25 Å and 1/3 at 4.01 Å", "energy_meV_per_magnetic_atom": -4.0}, {"order": "parallel spins (0.6 μB on Co)", "energy_meV_per_magnetic_atom": 0}]}, "ground_state": {"method": "r²SCAN", "program": "dft", "energy_above_hull_meV_per_atom": 0}, "notes_on_the_results": {"notes": ["By their coarse meshes of k-points, the list's energies can be several meV off.", "Spins are parallel out to 3.25 Å, and opposed in all of the Co–Co pairs at 4.01 Å and in all at 5.16 Å. The spins form alternating (100) layers, 2.0 to 4.0 Å apart.", "This is the lowest state found from 11 collinear starts. The list's distances and energies, per Co, are from rougher runs with fewer k-points, on the structure relaxed from parallel spins. With the full k-points, and relaxed only where that promised a gain, this state lies 24 meV per Co below parallel spins. Relaxing this order promised next to no gain, so its structure is the one to which the parallel start relaxed. The list leaves out further states, from +38 up."]}}